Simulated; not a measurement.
{"series": "Ti(CH3)2Cp2* → Ti(CH3)2(Cp)* + (Cp)* (Cp is cyclopentadienyl, C5H5) on C54-TiSi₂(111)", "what_changes": "the layer that covers the face", "about": "These values are gathered from the members' own records, and the series may have further members that aren't given here. A pair of members is compared in the methods that have both. The methods disagree on it if two put it in opposite orders, each by more than any stated margin, and it's otherwise too close to tell if one is within that margin. Signs are counted likewise. A percentage is null where the mean size is within the margin. Agreement between methods doesn't show that they're right.", "quantities": [{"quantity": "the top above the free molecule, in eV", "methods_and_checks": ["Plane-wave PAW DFT. rev-vdW-DF2 made the structures and vibrations, from starts that learned potentials proposed, and r²SCAN+rVV10, optB88-vdW and RPBE are single points on those structures. optB88-vdW is close kin to rev-vdW-DF2, so their agreement shows little. RPBE has no dispersion, so it binds large fragments too weakly, to the slab and to each other. A star marks what is adsorbed. Energies are electronic, with no zero-point energy unless they say so. PET-MAD ran with D3 dispersion. A covered cell keeps its whole layer, and no barrier to getting through that is counted. Against 15 barriers of small molecules on Ru, Rh, Ir and NiAl, derived from measurements (three are those of functionals that match molecular beams, one of them RPBE), the mean absolute error was 0.41 eV (46% of the mean size) in rev-vdW-DF2, 0.50 (55%) in r²SCAN+rVV10, 0.35 (39%) in optB88-vdW and 0.16 (18%) in RPBE. On average rev-vdW-DF2 put the 7 from the gas 0.56 eV (77%) too low, the 5 splittings on the surface 0.29 eV (31%) too low and the 3 recombinations 0.28 eV (22%) too high. In rev-vdW-DF2, 29 differences between them of over 0.2 eV (0.87 on average) were 58% off, and 86% had the right sign. So rev-vdW-DF2 missed our pass mark (0.2 eV and 25%, with differences under 50% off and 85% right in sign). RPBE met it. Trends between faces are barely tested. No measured case had a halogen, a precursor or a large ligand, or was on Mo or a silicide. That check is of clean faces. Among spectators only two values were checked, water's binding among O on Ru and CO's barrier to burning among O on Rh (with 0.44 of a layer, against the measured 0.5), and the mean absolute error was 0.18 eV (20% of the mean size) in rev-vdW-DF2, 0.33 (37%) in r²SCAN+rVV10, 0.18 (21%) in optB88-vdW and 0.27 (30%) in RPBE. These are too few for a pass."], "members": [{"member": "none", "rev-vdW-DF2": 0.47, "r²SCAN+rVV10": 0.5, "optB88-vdW": 0.33, "RPBE": 1.91}, {"member": "(Cp)*, 5 in the cell, or 2.8 a nm² (Cp is cyclopentadienyl, C5H5)", "rev-vdW-DF2": 1.43, "r²SCAN+rVV10": 1.37, "optB88-vdW": 1.19, "RPBE": 3.63}, {"member": "I*, 10 in the cell, or 5.5 a nm²", "note": "Its own record lists doubts.", "rev-vdW-DF2": 0.9, "r²SCAN+rVV10": 0.75, "optB88-vdW": 0.65, "RPBE": 2.5}, {"member": "CH3*, 14 in the cell, or 7.7 a nm²", "note": "On the lowest proposed path DFT couldn't converge this step's saddle, so the barrier is only an estimate, which may be too high or too low. Its own record lists doubts.", "rev-vdW-DF2": 2.25, "r²SCAN+rVV10": 2.06, "optB88-vdW": 2.07, "RPBE": 3.51}, {"member": "Si*, 16 in the cell, or 8.8 a nm²", "note": "Its own record lists doubts.", "r²SCAN+rVV10": 0.57, "optB88-vdW": 0.51, "RPBE": 1.88}, {"member": "Ti*, 32 in the cell, or 17.6 a nm²", "note": "On the lowest proposed path DFT couldn't converge this step's saddle, so the barrier is only an estimate, which may be too high or too low. Its own record lists doubts.", "rev-vdW-DF2": -2.7, "r²SCAN+rVV10": -2.89, "optB88-vdW": -2.6, "RPBE": -0.34}]}]}